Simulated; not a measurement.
{"formula": "Ag2OsCl6", "space_group": "R-3", "property": "refractive index and optical absorption", "method": {"name": "r²SCAN+rVV10 by independent particles, moved to HSE06's gap, without excitons, local fields, phonons or spin–orbit coupling", "program": "dft", "known_error": "We have no test on magnets, and in our tests on 54 other crystals with direct gaps over 1.2 eV, it missed the refractive index measured below the gap by 3% on average."}, "notes": ["The shift exceeds the gap that it corrects, so the strength of the absorption near the edge is uncertain. Where that absorption is strong, the index is uncertain too, even at long wavelengths. In a magnet one shift for all transitions is crude, and those within an ion's own shell, which colour many such crystals, are missing. Its magnetic order, with its orbitals, has less symmetry than the given structure, and so adds to any difference between polarisations. Domains, or warmth, would average that part out. Local fields would lower the index and the absorption most for light polarised perpendicular to its layers. In our tests on four layered semiconductors, that index less the one within the layers was 0.2 to 0.6 too high, so a large birefringence may be half the real one, and a small one many times too small or of the wrong sign. If p, d or f levels of Os form a band edge, spin–orbit coupling mixes them, which can brighten a weak or forbidden transition, though not one that parity forbids, and can shrink the spread between polarisations.", "Spin–orbit coupling, which is left out, may change the gap and this spectrum.", "The onsets share the error of HSE06's gap. In our one test on a magnet of a 4d or 5d metal HSE06's gap was about 2 eV wider than the measured one, and in 44 magnetic insulators of 3d metals it missed by 0.7 eV on average.", "The remaining notes are on the crystal's structure and ground state.", "Without a U, the gap in r²SCAN+rVV10 of a compound with moments on an open d shell can be several times too narrow.", "The magnetic orders were compared without spin–orbit coupling, which is strong on Os, and can change which is lowest.", "r²SCAN+rVV10 can choose the wrong magnetic order, or give one to a crystal that really has none."], "caution": "Some of these results are doubtful; see the notes after them.", "structure": {"cell": {"a": 6.474, "c": 16.421}, "sites": [["Ag", "6c", 0, 0, 0.2499], ["Os", "3a", 0, 0, 0], ["Cl", "18f", 0.0521, 0.3177, 0.0815]], "relaxed_in": "r²SCAN+rVV10", "starting_structure": "a calculated one, made by putting other elements into a structure from the Materials Project or the Crystallography Open Database and relaxing it with the learned potential PET-OMat"}, "values": {"refractive_index_at_long_wavelengths": 2.44, "electronic_permittivity": 5.97, "refractive_index_at_589_nm": 2.17, "refractive_index_at_589_nm_by_polarisation": {"across c": 2.16, "along c": 2.2}, "birefringence_at_long_wavelengths": 0.31, "birefringence_at_589_nm": 0.723, "abbe_number": null, "onset_of_direct_absorption_at_1_per_μm_eV": 1.48, "onset_above_band_gap_eV": 0.19, "onset_of_direct_absorption_at_10_per_μm_eV": 1.49, "direct_absorption_at_589_nm_per_μm": 8.1, "efficiency_of_an_ideal_solar_cell_0.5_μm_thick_by_direct_absorption_percent": 26.7}, "ground_state": {"method": "r²SCAN+rVV10", "program": "dft", "energy_above_hull_meV_per_atom": 0, "magnetic_order": "antiferromagnetic"}, "notes_on_the_results": {"notes": ["Every transition is moved up by 1.08 eV, which makes the least direct gap 1.48 eV, as in HSE06. The band gap in HSE06 is 1.29 eV, and without phonons nothing is absorbed between the two.", "The transition across r²SCAN+rVV10's least direct gap is weak: its Kane energy 2|p|²/m is 0.07 eV, as a mean over polarisations (0.10 across c and 0.00 along c). No transition at that point up to 3.0 eV higher has a mean Kane energy of 1 eV. But absorption is strong just above that gap, so the transition across the least direct gap doesn't describe the edge.", "Some polarisation reaches 1 per μm at 1.48 eV, and at 1.56 eV all of them do, a spread of 0.09 eV. By axis, it is first reached at 1.48 eV across c and 1.50 eV along c.", "Up to 8 eV, the mean ε₂, smoothed by 0.1 eV, has peaks of 6.3 at 1.6 eV, 3.3 at 2.5 eV, 3.4 at 3.0 eV and 4.4 at 6.8 eV.", "Light of 589 nm lies above the direct gap, so the index there is the real part of a complex one, which we haven't tested and which can change fast with the wavelength. The mean index doesn't rise from 656 nm to 486, where it is 2.32 and 2.08, so it has no Abbe number.", "Sunlight (AM1.5G) offers 36.1 mA/cm² above the band gap of 1.29 eV, of which a film 500 nm thick on a mirror, with no reflection at its front, absorbs 29.3 by direct transitions. With only the radiative loss of a perfect absorber with that gap, a film's efficiency would be 26.7%. That is as uncertain as the absorption near the edge.", "The order of its spins splits polarisations that the given structure makes alike, so the spread of the onsets is unsure, and the birefringence may owe something to that order.", "The remaining notes are on the crystal's structure and ground state.", "The crystal's relaxation moved far from the starting structure.", "In its magnetic order, a distortion strains the crystal by up to 1.5% and shifts atoms by up to 0.10 Å, which is averaged out in the structure that is given."]}, "run_times": {"this_property": ["HSE06 single point with band energies (18 atoms, 24 k-points, bands at 7 k-points, spin-polarised): 47 s on 16 vCPUs (AMD EPYC).", "r²SCAN+rVV10 single point with independent-particle optics (18 atoms, 256 k-points, 181 bands, k·p interpolation between the k-points, spin-polarised): 93 s on 16 vCPUs (AMD EPYC).", "r²SCAN+rVV10 single point with independent-particle optics (18 atoms, 256 k-points, 1 k-point for the optics, 33 empty bands, spin-polarised): 65 s on 16 vCPUs (AMD EPYC).", "Together these used 55 vCPU-minutes."]}}